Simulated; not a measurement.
{"formula": "Ce2Ni2Sn", "space_group": "Immm", "property": "Mössbauer parameters", "of": {"nucleus": "119Sn"}, "method": {"name": "r²SCAN", "program": "dft", "known_error": "In our tests its isomer shifts missed 27 measured ones by 0.12 mm/s on average, and its splittings were typically a quarter off, and too large for tin(II)."}, "notes": ["The parameters are for atoms at rest. Velocities are for the γ ray of 23.87 keV. The splitting has the sign of eQVzz, for the excited level's tabulated quadrupole moment Q of −132 mb (Stone, IAEA, INDC(NDS)-0833, 2021).", "The hyperfine field rests on the calculated magnetic order, leaves out its orbital and dipolar parts, and isn't given as a value. At Sb in Pd₂MnSb it was 15% too large (Phys. Rev. C 13, OSTI 7362589).", "The isomer shift is against CaSnO₃ or SnO₂, from the density at the nucleus by a straight line that is fitted to the measured shifts of 27 sites. How well it ranks similar crystals hasn't been tested.", "Spin–orbit coupling is left out, which can move the gradients at and beside Ce and Sn. In our tests it moved some heavy elements' by next to nothing, and Bi's in Bi₂Se₃ by over half.", "The gradients are those of the magnetic state, whose order, uneven filling of the orbitals or slight distortion can give a site a gradient or an asymmetry that the structure's symmetry forbids.", "The remaining notes are on the crystal's structure and ground state.", "A real form can lie above another if it is made at high pressure or temperature. DFT can also misrank two forms, as r²SCAN puts rutile above anatase, and hcp Co above bcc.", "r²SCAN leaves the 4f electron of trivalent Ce at the Fermi level, which can make an insulator a metal. A partly filled 4f shell has several states in r²SCAN, and a calculation can end in one that is up to 0.1 eV per atom above the lowest.", "r²SCAN can give a metal moments that are too large, or that the real one lacks, and can choose the wrong order."], "caution": "The crystal's structure or ground state is in some doubt; see the notes after the results.", "values": {"sites": {"Sn": {"isomer_shift_mm_per_s": 1.66, "quadrupole_splitting_mm_per_s": 0.4, "Vzz_1e21_V_per_m2": -4.54, "asymmetry": 0.65, "Vzz_axis": "along c", "contact_hyperfine_field_T": null}}}, "structure": {"cell": {"a": 4.349, "b": 5.735, "c": 8.469}, "sites": [["Ce", "4i", 0, 0, 0.3], ["Ni", "4g", 0, 0.2863, 0], ["Sn", "2b", 0, 0.5, 0.5]], "relaxed_in": "r²SCAN", "starting_structure": "a calculated one from the Materials Project"}, "ground_state": {"method": "r²SCAN", "program": "dft", "energy_above_hull_meV_per_atom": 53, "magnetic_order": "ferromagnetic"}, "notes_on_the_results": {"notes": ["At Sn the calculation gives a contact hyperfine field of −7.5 T, counted as positive along the crystal's net spin moment.", "By Löwdin's projections, Sn's valence shell holds 1.34 s and 3.13 p electrons, of which the p orbital along the axis of Vzz holds 1.07 electrons, and the two across it 1.03 each on average. These counts move charge from anions to cations, so they compare only between sites with like neighbours, and to about 0.03 electron. In our tests an imbalance of under 0.2 electron followed the gradient poorly. In a few test crystals an s electron was worth about +3.6 mm/s of shift, and a p electron −0.4.", "The remaining notes are on the crystal's structure and ground state.", "Another structure of this formula, one built by analogy with a form of Pu₂Ni₂Sn, in space group P4/mbm, lies 27 meV per atom below the crystal."]}, "run_times": {"this_property": ["r²SCAN single point with electric field gradients, 2 runs (5 atoms, spin-polarised): 1.9 min (1,728 k-points) and 4.5 min (4,000 k-points) on 16 vCPUs (AMD EPYC).", "r²SCAN single point (5 atoms, 1,024 k-points, spin-polarised): 4.2 min on 4 vCPUs (AMD EPYC).", "Together these used 2.0 vCPU-hours."]}}